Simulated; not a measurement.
{"step": "Ta(CH3O)* → Ta* + CH3O*", "face": "Al₃Ta(110)", "about": "Part of a network of reactions for the thermal atomic layer deposition of Al3Ta on itself. The slab was cut from the crystal at rev-vdW-DF2's lattice (a = 3.846, c = 8.550 Å), and is 8.1 Å thick, with its lowest 57% of atoms held and Al outermost. In rev-vdW-DF2 it had the lowest surface energy of 23 endings of 9 low-index faces that aren't polar, each in its smallest cell, at chemical potentials midway between those of the film's equilibria with its two neighbouring solids. In rev-vdW-DF2's tests of this slab with Cl, CO and an adatom, a finer k-mesh than the energies' moved an energy of adsorption by up to 0.01 eV (0.7%), a wider cell (where the site was the same) by 0.01 eV (0.6%), and more held layers by 0.04 eV (2.3%), where the percentages are of those energies' mean size.", "method": "Plane-wave PAW DFT in our DFT code. rev-vdW-DF2 made the structures and vibrations, from starts that learned potentials proposed, and r²SCAN+rVV10, optB88-vdW and RPBE are single points on those structures. optB88-vdW is close kin to rev-vdW-DF2, so their agreement shows little, and RPBE has no dispersion, so it binds large fragments too weakly. A star marks what is adsorbed. Each fragment is alone in its cell on a clean face, where a film that grows is crowded and rough. Energies are electronic, with no zero-point energy unless they say so. The slab is Al66Ta18, with its lowest 48 atoms held, in a cell of 1.40 nm² by 27.5 Å, with a dipole correction. Its k-mesh is 2×2 shifted for structures and 3×3 for energies, which are extrapolated from a Gaussian smearing of 0.2 eV. Each energy had a search for lower electronic states. rev-vdW-DF2's also tested for a magnet, and the other methods have spin only where it found one. Wavenumbers are with the slab held still, so by the reduced mass the stretch of a bond to one of its atoms is too low, by up to about half where that atom is much the lighter. Reactants and products are each at their lowest found, and apart, from runs that aren't among those timed here. Atoms count as bonded within 1.22 times the sum of their covalent radii plus 0.1 Å, and hollows of different stacking aren't told apart.", "search": "The learned potential PET-MAD began 18 scans and 40 guesses with the bonds half made, and refined the lowest, which it also tried at 24 other places. Another learned potential climbed from 32 copies of the lowest tops. DFT tried 3 of the lowest paths, and a lower one may exist. Moves between sites and conformers are taken to be faster than the step. One calculator jumped between all these structures, which is the likely cause of any warning on its trajectory's energy.", "known_errors": ["Against 15 barriers of small molecules on Ru, Rh, Ir and NiAl, derived from measurements (three are those of functionals that match molecular beams, one of them RPBE), the mean absolute error was 0.41 eV (46% of the mean size) in rev-vdW-DF2, 0.50 (55%) in r²SCAN+rVV10, 0.35 (39%) in optB88-vdW and 0.16 (18%) in RPBE. On average rev-vdW-DF2 put the 7 from the gas 0.56 eV (77%) too low, the 5 splittings on the surface 0.29 eV (31%) too low and the 3 recombinations 0.28 eV (22%) too high. In rev-vdW-DF2, 29 differences between them of over 0.2 eV (0.87 on average) were 58% off, and 86% had the right sign. So rev-vdW-DF2 missed our pass mark (0.2 eV and 25%, with differences under 50% off and 85% right in sign). RPBE met it. Trends between faces are barely tested. No measured case had a halogen, a precursor or a large ligand, or was on Mo or a silicide.", "In all 26 whole reactions that were checked against tabulated enthalpies (of metal halides, carbonyls and RuO₄), all four methods put the way from the gaseous precursor to the film too far uphill, by a mean 1.6 to 1.9 eV a molecule (47% to 57% of the mean size). Their spread doesn't show this error, and how it's shared among the steps is unknown.", "A random 162 steps were searched again on PET-MAD alone, about three times as hard and from another seed. In rev-vdW-DF2 its top was over 0.1 eV lower (about 14% of a typical barrier) in 24, and that much higher in 11. Only 10 of the lower ones were converged saddles that lead to the products, and those were at most 0.5 eV lower.", "As a test of the program alone, VASP made r²SCAN+rVV10 single points on the same structures for 1099 steps of smaller fragments without spin. Its barriers differed from our DFT code's by a mean 0.004 eV (0.6% of their mean size), and by at most 0.03."], "outcome": "The top is a saddle that was converged on DFT's forces, with a negative curvature along its mode. DFT relaxations from its two sides gave the structures before and after it. Those could stop at 0.05 eV/Å, so either may be a shelf and no true minimum.", "top_above_the_reactants_eV": {"rev-vdW-DF2": 1.0, "r²SCAN+rVV10": 1.25, "optB88-vdW": 0.96, "RPBE": 1.33, "range": "0.37 eV, 33% of their mean size (0.29 eV without RPBE)"}, "reaction_energy_eV": {"rev-vdW-DF2": 0.57, "r²SCAN+rVV10": 0.8, "optB88-vdW": 0.54, "RPBE": 0.89, "range": "0.35 eV, 50% of their mean size (0.26 eV without RPBE)", "signs": "agree"}, "rates": {"about": "By transition-state theory, at kT/h over the highest in free energy of the top and the two sides, with no tunnelling, diffusion or count of equivalent paths. Where two fragments meet, a constant is per site, and is to be multiplied by both coverages. The adsorbate's atoms vibrate harmonically on a rigid slab, with imaginary modes and those under 50 cm⁻¹ raised to that, which understates the entropy of what is loosely bound.", "°C": [200, 300, 400], "forward": {"rev-vdW-DF2_zero_point_change_to_the_top_eV": -0.02, "rev-vdW-DF2_prefactor_over_the_top_at_300_°C_per_s": "5.6e+11", "log10_rate_constant_per_s": {"rev-vdW-DF2": [1.3, 3.1, 4.4], "r²SCAN+rVV10": [-1.4, 0.9, 2.5], "optB88-vdW": [1.7, 3.4, 4.7], "RPBE": [-2.2, 0.3, 2.0], "range": [3.9, 3.1, 2.7], "range_without_RPBE": [3.1, 2.5, 2.2]}}, "backward": {"rev-vdW-DF2_zero_point_change_to_the_top_eV": -0.02, "rev-vdW-DF2_prefactor_over_the_top_at_300_°C_per_s": "3.2e+12", "log10_rate_constant_per_s": {"rev-vdW-DF2": [8.1, 8.9, 9.5], "r²SCAN+rVV10": [7.8, 8.6, 9.2], "optB88-vdW": [8.2, 8.9, 9.5], "RPBE": [8.0, 8.8, 9.4], "range": [0.4, 0.3, 0.3], "range_without_RPBE": [0.4, 0.3, 0.3]}}}, "in_rev-vdW-DF2": {"apart": {"Ta(CH3O)*": "Ta to 5 Al", "Ta*": "Ta to 6 Al and 1 Ta", "CH3O*": "O to 2 Al"}, "along_the_path": {"before": {"eV_against_the_top_on_the_structures_mesh": -0.81, "parting_Ta1–O6_Å": 2.04, "bonded": "Ta to 5 Al and 1 Ta; O to 1 Al"}, "top": {"eV_against_the_top_on_the_structures_mesh": 0.0, "parting_Ta1–O6_Å": 2.81, "bonded": "Ta to 4 Al and 1 Ta; O to 2 Al"}, "after": {"eV_against_the_top_on_the_structures_mesh": -0.16, "parting_Ta1–O6_Å": 3.58, "bonded": "Ta to 5 Al and 1 Ta; O to 2 Al"}}, "at_the_top": {"bonds_to_the_slab_Å": {"Ta1–Ta(s)": [2.49], "Ta1–Al(s)": [2.73, 2.73, 2.76, 2.77], "O6–Al(s)": [1.89, 2.25]}, "own_bonds_Å": {"C2–H3": 1.1, "C2–H4": 1.1, "C2–H5": 1.1, "C2–O6": 1.45}, "bader_charge_e": -1.25, "bader_charges_e": {"Ta1": -0.33, "C2": 0.44, "H3": 0.01, "H4": 0.02, "H5": 0.01, "O6": -1.4}, "work_function_eV": {"clean": 4.01, "with_it": 3.83}, "d_band_centre_of_the_bonded_atoms_when_clean_eV": 0.47, "largest_move_of_a_slab_atom_Å": 0.26, "wavenumbers_cm-1": "160i 69 81 110 138 146 164 203 364 956 1130 1131 1407 1438 1442 2902 2966 3004", "structure_Å": "Ta1 0.00 0.00 1.08; C2 -2.39 -2.15 2.80; H3 -1.39 -2.21 3.26; H4 -3.04 -1.53 3.44; H5 -2.80 -3.17 2.73; O6 -2.30 -1.55 1.49; Ta(s) 0.04 -0.02 -1.40; Al(s) 1.43 -2.22 0.25; Al(s) -1.33 2.22 0.23; Al(s) -1.25 -2.27 0.10; Al(s) 1.40 2.18 0.23; Al(s) -3.97 -2.08 0.08"}}, "run_times": ["a search for a fragment's poses with the learned potential PET-MAD (90 atoms): 553 s on 16 vCPUs (AMD EPYC).", "a search for a step's saddles with the learned potential PET-MAD (90 atoms): 1,644 s on 16 vCPUs (Intel Xeon).", "rev-vdW-DF2 search for a saddle and its ends in our DFT code, with the learned potential PET-MAD choosing the steps (90 atoms): 898 s on 16 vCPUs (AMD EPYC).", "rev-vdW-DF2 relaxation of a slab in our DFT code (84 atoms): 35 s on 16 vCPUs (AMD EPYC).", "rev-vdW-DF2 single point on a slab in our DFT code, with a search for lower electronic states, 3 runs (84 to 90 atoms): 17 to 492 s each on 16 vCPUs (AMD EPYC, Intel Xeon).", "r²SCAN+rVV10 single point on a slab in our DFT code, with a search for lower electronic states, 2 runs (84 to 90 atoms): 101 to 206 s each on 16 vCPUs (AMD EPYC).", "optB88-vdW single point on a slab in our DFT code, with a search for lower electronic states, 2 runs (84 to 90 atoms): 38 to 70 s each on 16 vCPUs (AMD EPYC).", "RPBE single point on a slab in our DFT code, with a search for lower electronic states, 2 runs (84 to 90 atoms): 43 to 102 s each on 16 vCPUs (AMD EPYC, Intel Xeon).", "searches for saddles and their ends with a learned potential, and not DFT (90 atoms): 8 s on one shared H100.", "rev-vdW-DF2 force constants of an adsorbate by finite differences in our DFT code (90 atoms): 828 s on 16 vCPUs (Intel Xeon)."]}